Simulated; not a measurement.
{"formula": "Ba2Zn3AlSn4", "space_group": "P-4m2", "property": "electric field gradients and quadrupole couplings", "method": {"name": "r²SCAN", "program": "dft", "known_error": "In our tests on 74 crystals, 83 quadrupole couplings of various elements lay typically 10% from the measured ones, and within 25% four times in five, though small ones can be far off."}, "notes": ["The gradients are for atoms at rest. Vzz is the tensor's principal value of largest size. A coupling is the size of eQVzz/h, for the isotope's tabulated quadrupole moment Q (Stone, IAEA, INDC(NDS)-0833, 2021). A site's number counts its element's sites in the structure's order.", "Spin–orbit coupling is left out, which can move the gradients at and beside Sn. In our tests it moved some heavy elements' by next to nothing, and Bi's in Bi₂Se₃ by over half."], "caution": "Some of these results are doubtful; see the notes after them.", "structure": {"cell": {"a": 4.812, "c": 11.227}, "sites": [["Ba", "2g", 0, 0.5, 0.248], ["Zn", "1a", 0, 0, 0], ["Zn", "2g", 0, 0.5, 0.6305], ["Al", "1b", 0.5, 0.5, 0], ["Sn", "1c", 0.5, 0.5, 0.5], ["Sn", "1d", 0, 0, 0.5], ["Sn", "2g", 0, 0.5, 0.8704]], "relaxed_in": "r²SCAN", "starting_structure": "a calculated one from the Alexandria database"}, "values": {"sites": {"Ba": {"Vzz_1e21_V_per_m2": 2.99, "asymmetry": 0.33, "isotope": "137Ba", "quadrupole_coupling_size_MHz": 17.1, "highest_NQR_line_MHz": 8.68}, "Zn1": {"Vzz_1e21_V_per_m2": -2.2, "asymmetry": 0.0, "isotope": "67Zn", "quadrupole_coupling_size_MHz": 6.49, "highest_NQR_line_MHz": 1.95}, "Zn2": {"Vzz_1e21_V_per_m2": -1.48, "asymmetry": 0.17, "isotope": "67Zn", "quadrupole_coupling_size_MHz": 4.38, "highest_NQR_line_MHz": 1.31}, "Al": {"Vzz_1e21_V_per_m2": -1.31, "asymmetry": 0.0, "Vzz_axis": "along c", "isotope": "27Al", "quadrupole_coupling_size_MHz": 4.65, "highest_NQR_line_MHz": 1.39}, "Sn1": {"Vzz_1e21_V_per_m2": -19.6, "asymmetry": 0.0}, "Sn2": {"Vzz_1e21_V_per_m2": -19.9, "asymmetry": 0.0}, "Sn3": {"Vzz_1e21_V_per_m2": -2.24, "asymmetry": 0.99}}}, "ground_state": {"method": "r²SCAN", "program": "dft", "energy_above_hull_meV_per_atom": 8, "magnetic_order": "none"}, "notes_on_the_results": {"notes": ["By Löwdin's projections, Al's p orbital along the axis of Vzz holds 0.71 electrons, and the two across it 0.68 each on average. These counts move charge from anions to cations, so they compare only between sites with like neighbours, and to about 0.03 electron. In our tests an imbalance of under 0.2 electron followed the gradient poorly.", "At Ba, Zn1, Zn2, Sn1, Sn2 and Sn3, a coarser mesh of k-points may change the gradient by up to a quarter, or by 0.04 × 10²¹ V/m² where it is small.", "Where the asymmetry is near 1, Vzz's sign and axis say little."]}, "run_times": {"this_property": ["r²SCAN single point with electric field gradients, 2 runs (10 atoms): 18 s (726 k-points) and 22 s (1,440 k-points) on 16 vCPUs (AMD EPYC).", "r²SCAN single point (10 atoms, 384 k-points): 45 s on 4 vCPUs (AMD EPYC).", "Together these used 14 vCPU-minutes."]}}